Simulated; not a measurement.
{"formula": "InSn3Se4", "space_group": "P4/mmm", "property": "relaxed structure and formation energy", "method": {"name": "r²SCAN+rVV10", "program": "dft"}, "notes": ["A learned potential took the relaxation's first steps, and DFT finished it. No distortion of lower symmetry was looked for, except any that an order of spins or orbitals brings, so the crystal may be unstable against one.", "The values with spin–orbit coupling rest on a further run, with no atom moved. All the others leave it out.", "The hull is built from a list of measured and predicted phases of these elements, in the same method. Most of those were relaxed by a learned potential and then loosely by DFT, which in a few left the potential's cell as it was.", "The states at the Fermi level are averaged over about 0.1 eV.", "A label such as Sn1 counts that element's sites, in the structure's order.", "The formation energy is relative to fcc In, grey Sn and trigonal Se."], "values": {"formation_energy_eV_per_atom": -0.457, "energy_above_hull_meV_per_atom": 65, "cohesive_energy_eV_per_atom": 3.44, "band_gap_eV": 0.0, "states_at_fermi_level_per_eV_per_atom": 0.17, "unenhanced_sommerfeld_coefficient_mJ_per_K2_per_mol_of_atoms": 0.39, "density_g_per_cm3": 6.2, "volume_Å3_per_atom": 26.34, "magnetic_order": "none", "formation_energy_with_spin_orbit_eV_per_atom": -0.448, "band_gap_with_spin_orbit_eV": 0.0, "states_at_fermi_level_with_spin_orbit_per_eV_per_atom": 0.17, "dimensions_of_bonding": 3, "is_polar": false, "nearest_neighbours_Å": {"In–Se": 2.97, "Sn–Se": 2.97}, "neighbours": {"In": "6 Se at 2.97 Å [InSe₆ octahedron]", "Sn1": "6 Se (4 at 2.97 and 2 at 3.01 Å) [SnSe₆ octahedron]", "Sn2": "6 Se (4 at 2.97, 1 at 2.98 and 1 at 3.00 Å) [SnSe₆ octahedron]", "Se1": "4 In at 2.97 Å and 2 Sn at 2.98 Å", "Se2": "6 Sn (4 at 2.97 and 2 at 3.00 Å)", "Se3": "1 In at 2.97 Å and 5 Sn (4 at 2.97 and 1 at 3.01 Å)"}, "lowest_mixture_of_other_formulas": [{"formula": "SnSe", "space_group": "Pnma", "share_of_atoms": 0.75, "formation_energy_eV_per_atom": -0.478, "structure_is_from": "the Materials Project"}, {"formula": "InSe", "space_group": "R3m", "share_of_atoms": 0.25, "formation_energy_eV_per_atom": -0.654, "structure_is_from": "the Materials Project"}], "energy_above_that_mixture_meV_per_atom": 65}, "structure": {"cell": {"a": 4.199, "c": 11.952}, "sites": [["In", "1a", 0, 0, 0], ["Sn", "1b", 0, 0, 0.5], ["Sn", "2h", 0.5, 0.5, 0.2494], ["Se", "1c", 0.5, 0.5, 0], ["Se", "1d", 0.5, 0.5, 0.5], ["Se", "2g", 0, 0, 0.2482]], "relaxed_in": "r²SCAN+rVV10", "before_relaxation": {"source": "a calculated one from the Alexandria database", "space_group": "P4mm", "cell": {"a": 4.24, "c": 12.21}, "sites": [["In", "1a", 0, 0, 0], ["Sn", "1a", 0, 0, 0.4988], ["Sn", "1b", 0.5, 0.5, 0.2506], ["Sn", "1b", 0.5, 0.5, 0.7519], ["Se", "1a", 0, 0, 0.2457], ["Se", "1a", 0, 0, 0.7422], ["Se", "1b", 0.5, 0.5, 0.4909], ["Se", "1b", 0.5, 0.5, 0.9923]]}}, "notes_on_the_results": {"notes": ["The crystal's relaxation began in space group P4mm with 8 atoms in the primitive cell, and ended within 0.03 Å of the higher symmetry of space group P4/mmm.", "Through its 6 Se, In shares edges with 4 In and 8 Sn, and corners with 4 In (In–Se–In 180°) and 2 Sn. Through its 6 Se, Sn1 shares edges with 12 Sn, and corners with 2 In and 4 Sn (Sn–Se–Sn 180°). Through its 6 Se, Sn2 shares edges with 4 In and 8 Sn, and corners with 6 Sn (Sn–Se–Sn 179 to 180°).", "Another structure of this formula, one from Alexandria in space group P4mm, is level with the crystal, and has nearly the same volume.", "No lower state came from starting with parallel or opposed spins."], "on_the_method": {"known_error": "On compounds with a large volume per atom in our tests, it missed measured formation enthalpies by 0.06 eV per atom and volumes by 1.7% on average. Its competing phases and elements may have used any of our builds. Put on one zero, their energies agreed within 0.13 meV per atom in nine of ten, but about one magnetic run in fifty ended in another state."}}, "run_times": {"relaxation_and_ground_state": ["The learned potential PET-MAD, first guess at the structure, which DFT may not use (8 atoms): 13 s on 4 vCPUs (AMD EPYC).", "r²SCAN+rVV10 single point, 4 runs (8 atoms): from 11 s (144 k-points, light settings) to 31 s (144 k-points, spin-polarised, light settings) on 4 vCPUs (Intel Xeon), summing to 87 s.", "r²SCAN+rVV10 single point, 3 runs (16 atoms, 72 k-points, spin-polarised, light settings): 7 to 26 s each on 16 vCPUs, summing to 47 s.", "r²SCAN+rVV10 relaxation, 2 runs (8 atoms): 10 s (432 k-points, 5 steps) and 14 s (243 k-points, 10 steps) on 16 vCPUs (AMD EPYC).", "r²SCAN+rVV10 single point with band energies (8 atoms, 200 k-points, bands at 121 k-points): 7 s on 16 vCPUs (AMD EPYC).", "r²SCAN+rVV10 single point with density of states (8 atoms, 147 k-points, 1,176-point k-mesh for the density of states): 7 s on 16 vCPUs (AMD EPYC).", "r²SCAN+rVV10+SOC single point with density of states (8 atoms, 147 k-points, 1,176-point k-mesh for the density of states): 14 s on 16 vCPUs (AMD EPYC).", "Together these used 33 vCPU-minutes."]}}